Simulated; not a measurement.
{"formula": "Zn2RhF8", "space_group": "C2/m", "property": "a calculation that gave no result", "of": {"calculation": "magnetocrystalline anisotropy", "settings": {"functional": "r2SCAN", "self-consistent": false}}, "method": {"name": "magnetocrystalline anisotropy, for the crystal as relaxed in r²SCAN", "program": "dft"}, "notes": ["The remaining notes are on the crystal's structure and ground state.", "r²SCAN can choose the wrong magnetic order, or give one to a crystal that really has none."], "caution": "The crystal's structure or ground state is in some doubt; see the notes after the results.", "structure": {"cell": {"a": 9.241, "b": 6.808, "c": 4.186, "beta": 91.65}, "sites": [["Zn", "4i", 0.3786, 0, 0.2384], ["Rh", "2a", 0, 0, 0], ["F", "4i", 0.1723, 0, 0.281], ["F", "4i", 0.4051, 0, 0.7411], ["F", "8j", 0.0998, 0.2, 0.7765]], "relaxed_in": "r²SCAN", "starting_structure": "a calculated one from the Alexandria database"}, "ground_state": {"method": "r²SCAN", "program": "dft", "energy_above_hull_meV_per_atom": 55, "magnetic_order": "ferromagnetic", "kind_of_order_is_decided_in_this_method": false}, "notes_on_the_results": {"notes": ["The anisotropy is not settled, since second variation couldn't be solved, and self-consistent runs alone aren't made for an order of so low a symmetry. The finest k-mesh has 60 points, with a smearing of 0.05 eV.", "The remaining notes are on the crystal's structure and ground state.", "The magnetic order is undecided, since the lowest states are too close to rank with confidence.", "The gap depends on the order: in r²SCAN and on the same k-points, another state, with opposed spins and no net moment, has a gap that is 0.06 eV wider.", "Without a U, the gap in r²SCAN of a compound with moments on an open d shell can be several times too narrow.", "The ground state leaves out spin–orbit coupling, which is strong on Rh, and can change or remove the moments, and with them the order and any gap."]}, "run_times": {"this_calculation": ["r²SCAN single point with force-theorem magnetic anisotropy, stopped by an error (22 atoms, 60 k-points, spin-polarised): 64 s on 16 vCPUs (AMD EPYC).", "r²SCAN single point (22 atoms, 60 k-points, spin-polarised): 31 s on 16 vCPUs (AMD EPYC).", "pymatgen, Ewald sums of magnetic dipoles: 1 s on 4 vCPUs (AMD EPYC).", "Together these used 25 vCPU-minutes."]}}